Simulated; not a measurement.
{"formula": "CaLaNi2Sb2", "space_group": "P6_3/mmc", "property": "optical response and colour of a metal", "method": {"name": "r²SCAN", "program": "dft", "known_error": "In our tests on 21 metals, its reflectance near 633 nm missed the measured one by 4 percentage points in the median, but by 19 to 28 in copper, TiN and AuAl₂, and in an earlier test by 38 in VN."}, "notes": ["The spectrum is that of independent particles, without local fields or spin–orbit coupling. The free electrons' damping isn't calculated, but taken as 0.1 eV. The transitions between bands are smeared by 0.1 eV, and their lifetimes, which would smooth peaks and dips, are left out.", "A reflectance is a flat surface's at normal incidence, and the colour is that of its mirror reflection in daylight. They and ε are means over polarisations. The film is free-standing and has that mean ε, and the sunlight is AM1.5G. The sphere is far smaller than the wavelength, and a value for a range is a mean over photon energy. The dip is the lowest clear local minimum from 390 to 750 nm, and its place is only rough.", "r²SCAN misplaces the f levels of La, so the transitions from or to them are unreliable.", "The lowest plasmon is taken as the first energy at which ε₁ rises through zero with an ε₂ under 2, or under 5 if that zero is sharp. The strongest peak of energy loss can lie far higher. Over 8 eV ε₁ often grazes zero, so the plasmon can be many eV wide, and another zero could have counted. Its energy hasn't been tested against measurement."], "structure": {"cell": {"a": 4.33, "c": 17.217}, "sites": [["Ca", "2a", 0, 0, 0], ["La", "2b", 0, 0, 0.25], ["Ni", "4f", "1/3", "2/3", 0.1278], ["Sb", "4f", "1/3", "2/3", 0.6211]], "relaxed_in": "r²SCAN", "starting_structure": "a calculated one, made by putting other elements into a structure from the Materials Project or the Crystallography Open Database and relaxing it with the learned potential PET-OMat"}, "values": {"unscreened_plasma_energy_of_free_electrons_eV": 3.22, "least_unscreened_plasma_energy_over_polarisations_eV": 1.22, "polarisation_of_plasmon_and_onset": "across c", "lowest_plasmon_eV": 13.07, "interband_onset_eV": null, "reflectance_percent": {"450 nm": 31, "550 nm": 38, "633 nm": 47, "650 nm": 47}, "permittivity_at_633_nm": {"ε1": -0.09, "ε2": 13}, "dip_in_reflectance": {"wavelength_nm": 480, "reflectance_percent": 28}, "interband_ε2": {"0.5 eV": 39, "0.75 eV": 20, "1 eV": 21, "1.25 eV": 14, "1.5 eV": 11, "2 eV": 12, "3 eV": 7.5, "5 eV": 8.9}, "plasmonic_quality_−ε1/ε2_at_633_nm": 0.01, "colour_CIELAB": {"L*": 69, "a*": 5, "b*": 11, "C*": 13}, "sunlight_absorbed_by_an_opaque_piece_percent": 54, "daylight_through_a_10_nm_film_percent": 44, "width_of_hyperbolic_range_eV": 0.07, "absorption_of_a_small_sphere_in_water_um2_per_um3": {"400 to 700 nm": 20, "700 to 1350 nm": 8.2}, "mean_interband_ε2_from_800_to_2500_nm": 20}, "ground_state": {"method": "r²SCAN", "program": "dft", "energy_above_hull_meV_per_atom": 45, "magnetic_order": "none"}, "notes_on_the_results": {"notes": ["The free electrons' plasma energy is 3.22 eV (3.8 across c and 1.2 along c). The plasmon is given for light polarised across c, where the crystal conducts best. That polarisation's ε₁ first rises through zero at 1.49 eV, but with an ε₂ of 11 that is too damped to count as a plasmon. The lowest zero that is sharp, or has little loss, is the plasmon at 13.07 eV.", "Up to 8 eV, the mean ε₂ of the transitions between bands has local peaks of 39 at 0.5 eV, 14 at 1.8 eV and 9.1 at 5.0 eV. For light polarised across c, the ε₂ of the transitions between bands is already over 1 at 0.3 eV, the lowest energy that is looked at, so no onset is given. A clear window, in which it stays under 1 just above the plasmon, is looked for only where the plasmon lies under 5 eV.", "At 633 nm, by axis, ε is −1.2 + 11i across c and 2.2 + 16i along c.", "Between 0.5 and 5 eV, a small sphere of it in water absorbs with its most prominent peak at 2.40 eV, where its cross-section for each volume is 26 μm² per μm³ and ε is 0.08 + 6.4i for the polarisation that absorbs most. By 5 eV that cross-section has risen further, to 45. The sphere's plasmon needs ε₁ near −3.5 and a small ε₂.", "From 0.3 eV, the lowest energy that is looked at, to 0.37 eV the crystal is hyperbolic: ε₁ is negative for one polarisation and positive for another, and in both larger in size than ε₂. The loss matters least at 0.30 eV, where ε is −103 + 62i across c and 18 + 11i along c. Its upper end is set by the negative ε₁, and just beyond it ε is −45 + 49i across c."]}, "run_times": {"this_property": ["r²SCAN single point with independent-particle optics (12 atoms, 300 k-points, 221 bands, k·p interpolation between the k-points): 4.4 min on 4 vCPUs (Intel Xeon)."]}}